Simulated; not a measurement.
{"material": "ZrO2 with Se on 1.56% of the anion sites, stress-free", "series": ["Fluorite oxides with 1 Se on anion sites, in a cell of 32 formula units, stress-free: the host changes", "ZrO2 with n Se on anion sites, in a cell of 32 formula units, stress-free: the number n changes"], "method": "Plane-wave PAW DFT in our DFT code, with static nuclei, in a neutral periodic cell of 32 formula units, Zr32O63Se. Structures were searched with the learned potential PET-MAD, which also proposed the steps, and relaxed on r²SCAN+rVV10's forces at the k-point (¼, ¼, ¼). Values in r²SCAN, PBEsol and LDA are each relaxed again in that functional, on its own lattice, and HSE06's are single points on the r²SCAN+rVV10 structures. Energies, gaps and charges are taken on four k-points that include Γ, after a search for lower electronic states, which also tries spin in the main method, and in the others if the gap is narrow. A gap is between the last filled and the first empty level there, a defect's included. The smooth cutoff is centred at 570 eV, or 510 eV in HSE06. The cell's edges are free and its angles held. The polar phase's long axis is a, its polar and spacer layers alternate along b, and its polar axis is c. Space groups are those of the pure oxides. The starting state was tested for a plateau by relaxing its atoms further, towards 0.001 eV/Å, and then its cell if they moved, and any fall of over 0.5 meV per formula unit was kept. The reversed states and any minimum on a route weren't tested so. Coordinations are Hoppe's effective ones, with their weighted bond lengths. The dopants' and vacancies' sites aren't searched again in the reversed state, so it can differ in energy. Uniform reversal is a climbing elastic band on which the rows of anions along c are held in step, as is the ions' net shift along a and b. The atoms are otherwise free. A barrier is its top over the starting state. That top wasn't tested for a second unstable direction, so a lower way may lie beside it. The polarisation is half the charge that a reversal moves along c, by Berry phases. Those phases, and the images' and the reversed state's energies, are at (¼, ¼, ¼). The steepest slope is the field along c at which the band's own path would run downhill throughout. Nothing is relaxed in a field, so it only estimates the intrinsic coercive field. Real films switch by nuclei and moving walls, at lower fields. The free path holds no atoms, and its barrier depends on the cell's size. It was searched with PET-MAD, on which its way between the saddles rests. The other methods have only the saddle that is highest in the main one.", "known_errors": ["The checks against measurements give mean differences, for r²SCAN+rVV10 unless another method is named. Our marks were set beforehand. A value's is in brackets, and changes between compositions or stresses have to be within 50% of their size, with 80% going the right way.", "The polarisation by the tetragonal route, against spontaneous ones inferred from Y-doped HfO2 films: 12% off on 3 values (mark 20%). This met our marks.", "That polarisation, against √3 times the remanent one of (111) HfO2 films with Ce, Y or Zr: 2.1 times as large on 5 values (mark 20%); the changes are 46% off; 2 of 2 go the right way. This missed our marks. A remanent value counts only the part of a film that is polar and switches.", "The steepest slope of a uniform reversal's energy against its polarisation, on the route where it's least, against the coercive fields along c of (111) HfO2 films with Ce, Y or Zr: 7.7 times as large on 5 values (mark 50%). This missed our marks. Films switch by nuclei and moving walls.", "Barriers have no measured values. Other dopants weren't checked, nor the effects of vacancies or strain.", "VASP's r²SCAN+rVV10 differs by 4% on 22 barriers (of 74 meV per formula unit on average).", "In undoped crystals, on 24 barriers (of 106 meV per formula unit on average), the differences from the RPA are 5% for r²SCAN+rVV10, 7% for r²SCAN, 5% for PBEsol, 9% for LDA and 12% for HSE06.", "The free path is searched twice, the second time harder, and the lower sound one is kept. ", "Our DFT code warns that the Berry phases' mesh is coarse, but 2×2×4 k-points changed 15 polarisations by 0.3% at most.", "Another quasi-random arrangement of the dopants changed 48 uniform barriers by 11% on average, and 37 meV per formula unit at most."], "starting_state": {"r²SCAN+rVV10": {"a_b_c_A": [5.293, 5.085, 5.095], "volume_per_cation_site_A3": 34.29, "by_element": {"Zr": {"coordination": 6.7, "bond_A": 2.152, "bader_charge_e": 2.68}, "O": {"coordination": 3.4, "bond_A": 2.149, "bader_charge_e": -1.34}, "Se": {"coordination": 3.5, "bond_A": 2.543, "bader_charge_e": -1.0}}, "mean_anion_shifts_from_fluorite_A": {"tetragonal_along_a": 0.365, "polar_along_c": 0.306, "antipolar_along_c": 0.302}}, "gap_eV": {"r²SCAN+rVV10": 3.23, "HSE06": 4.09}}, "uniform_reversal": {"by the tetragonal structure": {"motion": "The threefold oxygens go back through their fluorite sites, and the same layers end polar.", "barrier_meV_per_formula_unit": {"r²SCAN+rVV10": 57.0, "r²SCAN": 53.5, "PBEsol": 60.3, "LDA": 56.3, "HSE06": 49.7}, "polarisation_uC_per_cm2": {"r²SCAN+rVV10": 56.2, "r²SCAN": 53.9, "PBEsol": 56.7, "LDA": 58.8}, "steepest_slope_as_a_field_there_and_back_MV_per_cm": {"r²SCAN+rVV10": [11.3, 12.8], "r²SCAN": [11.4, 19.9], "PBEsol": [14.2, 20.1], "LDA": [12.7, 12.9]}, "reversed_state's_energy_meV_per_formula_unit": {"r²SCAN+rVV10": 0.0, "r²SCAN": 0.0, "PBEsol": 0.0, "LDA": 0.0}, "r²SCAN+rVV10": {"tetragonal_minimum": "a distorted one, in which only 53% of the Hf and Zr that could have eight bonds keep them", "anions'_mean_travel_against_the_cations_A": 0.613, "effective_charge_of_an_anion_over_that_travel_e": -1.96, "images": {"charge_switched_uC_per_cm2": [0.0, 5.7, 11.6, 17.7, 23.9, 30.4, 38.8, 44.4, 51.6, 54.4, 58.2, 60.0, 61.5, 70.2, 79.2, 88.3, 96.6, 104.6, 112.3], "energy_meV_per_formula_unit": [0.0, 6.3, 20.1, 33.5, 44.7, 53.1, 57.0, 56.7, 56.7, 56.8, 51.7, 44.3, 40.9, 44.8, 48.3, 42.6, 26.7, 8.6, 0.0], "largest_force_left_eV_per_A": 0.08}}, "top": {"r²SCAN+rVV10": {"a_b_c_A": [5.294, 5.12, 5.123], "volume_per_cation_site_A3": 34.71, "by_element": {"Zr": {"coordination": 6.1, "bond_A": 2.135, "bader_charge_e": 2.68}, "O": {"coordination": 3.1, "bond_A": 2.136, "bader_charge_e": -1.34}, "Se": {"coordination": 3.9, "bond_A": 2.565, "bader_charge_e": -1.04}}, "mean_anion_shifts_from_fluorite_A": {"tetragonal_along_a": 0.324, "polar_along_c": 0.091, "antipolar_along_c": 0.101}}, "gap_eV": {"r²SCAN+rVV10": 3.53, "HSE06": 4.43}}}, "with the layers changing roles": {"motion": "The spacer layers turn polar as the polar ones turn into spacers. Halfway is the Pbcn structure, or the tetragonal one where the antipolar shift vanishes.", "barrier_meV_per_formula_unit": {"r²SCAN+rVV10": 53.5, "r²SCAN": 47.0, "PBEsol": 52.5, "LDA": 54.2, "HSE06": 45.5}, "polarisation_uC_per_cm2": {"r²SCAN+rVV10": 51.9, "r²SCAN": 49.7, "PBEsol": 52.8, "LDA": 54.9}, "steepest_slope_as_a_field_there_and_back_MV_per_cm": {"r²SCAN+rVV10": [10.2, 7.0], "r²SCAN": [9.1, 6.3], "PBEsol": [10.7, 7.6], "LDA": [11.5, 8.2]}, "reversed_state's_energy_meV_per_formula_unit": {"r²SCAN+rVV10": 25.9, "r²SCAN": 21.5, "PBEsol": 23.6, "LDA": 27.7}, "antipolar_shift_near_halfway_A": {"r²SCAN+rVV10": 0.05, "r²SCAN": 0.07, "PBEsol": 0.04, "LDA": 0.04}, "r²SCAN+rVV10": {"anions'_mean_travel_against_the_cations_A": 0.565, "effective_charge_of_an_anion_over_that_travel_e": -1.96, "images": {"charge_switched_uC_per_cm2": [0.0, 6.4, 12.9, 19.8, 27.0, 34.3, 38.1, 55.7, 68.6, 73.5, 83.2, 90.2, 95.3, 100.6, 103.8], "energy_meV_per_formula_unit": [0.0, 5.5, 18.9, 33.1, 44.2, 49.7, 50.1, 48.8, 53.3, 53.5, 49.6, 40.9, 33.3, 27.2, 25.9], "largest_force_left_eV_per_A": 0.06}}, "top": {"r²SCAN+rVV10": {"a_b_c_A": [5.3, 5.118, 5.122], "volume_per_cation_site_A3": 34.73, "by_element": {"Zr": {"coordination": 6.1, "bond_A": 2.135, "bader_charge_e": 2.68}, "O": {"coordination": 3.1, "bond_A": 2.135, "bader_charge_e": -1.34}, "Se": {"coordination": 3.9, "bond_A": 2.556, "bader_charge_e": -1.03}}, "mean_anion_shifts_from_fluorite_A": {"tetragonal_along_a": 0.325, "polar_along_c": -0.088, "antipolar_along_c": 0.1}}, "gap_eV": {"r²SCAN+rVV10": 3.56, "HSE06": 4.43}}}, "across the cation planes": {"motion": "The threefold oxygens go on through a plane of cations, by the Pbcm structure. That moves charge the opposite way to the other two routes.", "barrier_meV_per_formula_unit": {"r²SCAN+rVV10": 109.0, "r²SCAN": 119.8, "PBEsol": 114.0, "LDA": 111.9, "HSE06": 137.9}, "polarisation_uC_per_cm2": {"r²SCAN+rVV10": 62.9, "r²SCAN": 64.5, "PBEsol": 62.9, "LDA": 62.6}, "steepest_slope_as_a_field_there_and_back_MV_per_cm": {"r²SCAN+rVV10": [11.9, 11.9], "r²SCAN": [12.7, 12.6], "PBEsol": [12.5, 12.5], "LDA": [12.7, 12.7]}, "reversed_state's_energy_meV_per_formula_unit": {"r²SCAN+rVV10": 0.1, "r²SCAN": 0.1, "PBEsol": 0.1, "LDA": 0.1}, "r²SCAN+rVV10": {"anions'_mean_travel_against_the_cations_A": 0.661, "effective_charge_of_an_anion_over_that_travel_e": -2.04, "images": {"charge_switched_uC_per_cm2": [0.0, 8.4, 19.0, 32.4, 47.4, 62.9, 78.4, 93.3, 106.7, 117.4, 125.8], "energy_meV_per_formula_unit": [0.0, 7.5, 30.3, 64.2, 95.9, 108.8, 95.9, 64.2, 30.3, 7.6, 0.1], "largest_force_left_eV_per_A": 0.04}}, "top": {"r²SCAN+rVV10": {"a_b_c_A": [5.321, 5.031, 5.017], "volume_per_cation_site_A3": 33.58, "by_element": {"Zr": {"coordination": 6.1, "bond_A": 2.132, "bader_charge_e": 2.67}, "O": {"coordination": 3.1, "bond_A": 2.119, "bader_charge_e": -1.34}, "Se": {"coordination": 4.0, "bond_A": 2.603, "bader_charge_e": -1.05}}, "mean_anion_shifts_from_fluorite_A": {"tetragonal_along_a": 0.372, "polar_along_c": 0.627, "antipolar_along_c": 0.627}}, "gap_eV": {"r²SCAN+rVV10": 3.3, "HSE06": 4.15}}}}, "easiest_uniform_route": {"r²SCAN+rVV10": "with the layers changing roles", "r²SCAN": "with the layers changing roles", "PBEsol": "with the layers changing roles", "LDA": "with the layers changing roles", "HSE06": "with the layers changing roles"}, "lowest_free_path_found": {"search": "PET-MAD relaxed 14 paths, towards 3 reversed states. The one that was kept, by its r²SCAN+rVV10 top, began as the route across the cation planes, taken by single rows of oxygen. It has 4 high summits in PET-MAD, of which r²SCAN+rVV10 refined 2.", "barrier_meV_per_formula_unit": {"r²SCAN+rVV10": 37.3, "r²SCAN": 38.3, "PBEsol": 34.7, "LDA": 37.4, "HSE06": 42.2}, "PET-MAD": {"deepest_well_on_the_way_under_both_polar_states_meV_per_formula_unit": 17}, "r²SCAN+rVV10": {"barrier_eV_per_cell": 1.19, "barrier_over_the_lowest_uniform_one": 0.7, "rows_of_oxygen_at_the_top": {"under a fifth of the way": 4, "on their way": 4, "over four fifths of the way": 0}}, "top": {"r²SCAN+rVV10": {"a_b_c_A": [5.297, 5.059, 5.11], "volume_per_cation_site_A3": 34.23, "by_element": {"Zr": {"coordination": 6.5, "bond_A": 2.147, "bader_charge_e": 2.67}, "O": {"coordination": 3.3, "bond_A": 2.141, "bader_charge_e": -1.34}, "Se": {"coordination": 3.6, "bond_A": 2.563, "bader_charge_e": -1.02}}, "mean_anion_shifts_from_fluorite_A": {"tetragonal_along_a": 0.352, "polar_along_c": 0.45, "antipolar_along_c": 0.447}}, "gap_eV": {"r²SCAN+rVV10": 3.21, "HSE06": 4.05}}}, "changes": {"from": "ZrO2, stress-free", "the barrier to uniform reversal by the tetragonal structure, in meV per formula unit": {"r²SCAN+rVV10": 14.8, "r²SCAN": 12.7, "PBEsol": 18.8, "LDA": 17.3, "HSE06": 8.6, "methods_agree_on_the_sign": "yes"}, "the barrier to uniform reversal with the layers changing roles, in meV per formula unit": "Not compared, as the two cases' bands pass by different structures halfway.", "the barrier to uniform reversal across the cation planes, in meV per formula unit": {"r²SCAN+rVV10": -20.1, "r²SCAN": -22.6, "PBEsol": -20.8, "LDA": -18.8, "HSE06": -25.9, "methods_agree_on_the_sign": "yes"}, "the barrier on the lowest free path found, in meV per formula unit": {"r²SCAN+rVV10": -4.9, "r²SCAN": -2.5, "PBEsol": -6.9, "LDA": -0.9, "HSE06": 1.3, "methods_agree_on_the_sign": "too close to tell", "note": "The two paths lead to different reversed states, by different routes, which the methods can rank differently. The two paths differ in kind, as only one has its rows in step at its top."}, "the polarisation that reverses by the tetragonal structure, in μC/cm²": {"r²SCAN+rVV10": 2.5, "r²SCAN": 2.2, "PBEsol": 2.2, "LDA": 2.4, "methods_agree_on_the_sign": "yes"}, "the polarisation that reverses across the cation planes, in μC/cm²": {"r²SCAN+rVV10": -3.6, "r²SCAN": -3.3, "PBEsol": -3.3, "LDA": -3.5, "methods_agree_on_the_sign": "yes"}}, "r²SCAN+rVV10_structure_at_the_top_with_the_layers_changing_roles": {"cell_A": [[10.599, 0.0, 0.0], [0.0, 10.236, 0.0], [0.0, 0.0, 10.244]], "fractional_positions": {"Zr": "0.0144 0.9975 0.0235; 0.0061 0.9815 0.5228; 0.9879 0.2465 0.2708; 0.9948 0.2176 0.7483; 0.0528 0.5212 0.0458; 0.0005 0.4857 0.5303; 0.9945 0.7500 0.2792; 0.9808 0.7447 0.7736; 0.2377 0.9962 0.2803; 0.2523 0.0050 0.7788; 0.2631 0.2561 0.0294; 0.2539 0.2511 0.5342; 0.2434 0.4886 0.2937; 0.2534 0.5049 0.7758; 0.2653 0.7630 0.0226; 0.2509 0.7490 0.5338; 0.5099 0.9972 0.0300; 0.4988 0.0009 0.5254; 0.4907 0.2563 0.2781; 0.4982 0.2539 0.7775; 0.5101 0.4980 0.0292; 0.4999 0.5056 0.5214; 0.4907 0.7571 0.2796; 0.4960 0.7522 0.7760; 0.7436 0.9905 0.2733; 0.7383 0.9965 0.7709; 0.7506 0.2443 0.0234; 0.7464 0.2469 0.5149; 0.7479 0.4903 0.2728; 0.7297 0.5014 0.7649; 0.7586 0.7522 0.0259; 0.7512 0.7489 0.5195", "O": "0.1663 0.1177 0.1369; 0.0821 0.1014 0.3811; 0.1487 0.1095 0.6361; 0.0984 0.1278 0.8874; 0.1097 0.3724 0.1650; 0.1454 0.3597 0.4097; 0.1019 0.3594 0.6548; 0.1782 0.4002 0.9229; 0.1861 0.6250 0.1482; 0.0860 0.6025 0.3822; 0.1536 0.6061 0.6331; 0.1030 0.6439 0.8951; 0.1038 0.8694 0.1523; 0.1447 0.8587 0.4004; 0.0987 0.8589 0.6499; 0.1632 0.8909 0.9086; 0.4190 0.1456 0.1288; 0.3354 0.1351 0.3857; 0.4010 0.1308 0.6387; 0.3451 0.1413 0.8844; 0.3562 0.3896 0.1546; 0.3923 0.3793 0.4045; 0.3497 0.3778 0.6529; 0.4104 0.3826 0.8998; 0.4280 0.6500 0.1255; 0.3432 0.6318 0.3915; 0.4014 0.6318 0.6396; 0.3456 0.6424 0.8832; 0.3562 0.8920 0.1506; 0.3918 0.8812 0.4021; 0.3473 0.8776 0.6518; 0.4059 0.8838 0.8992; 0.6646 0.1009 0.1291; 0.5862 0.1153 0.3830; 0.6495 0.1219 0.6354; 0.5920 0.1120 0.8840; 0.6014 0.3616 0.1482; 0.6420 0.3708 0.3982; 0.5943 0.3799 0.6484; 0.6491 0.3623 0.8941; 0.6753 0.6008 0.1229; 0.5901 0.6160 0.3795; 0.6461 0.6257 0.6298; 0.5872 0.6079 0.8772; 0.6053 0.8623 0.1513; 0.6437 0.8701 0.4012; 0.5950 0.8777 0.6509; 0.6514 0.8680 0.9006; 0.9138 0.1288 0.1268; 0.8333 0.1363 0.3724; 0.8953 0.1124 0.6201; 0.8404 0.1307 0.8730; 0.8427 0.3580 0.1617; 0.8988 0.3791 0.3942; 0.8440 0.3679 0.6339; 0.9211 0.6304 0.1364; 0.8386 0.6334 0.3834; 0.9000 0.6205 0.6361; 0.8251 0.6547 0.8693; 0.8552 0.8737 0.1540; 0.8937 0.8758 0.4007; 0.8459 0.8674 0.6514; 0.9079 0.8826 0.9010", "Se": "0.9144 0.3983 0.8937"}}, "run_times": ["tighter r²SCAN+rVV10 relaxations of the phases in our DFT code, 4 runs (96 atoms): 57 to 92 s each on 8 vCPUs (AMD EPYC 9755).", "one route's r²SCAN+rVV10 relaxations and elastic bands in our DFT code, with starts and steps from PET-MAD, 4 runs (96 atoms): 639 to 1,545 s each on 8 vCPUs (AMD EPYC 9755).", "a search for paths with PET-MAD, and its r²SCAN+rVV10 saddles in our DFT code, 2 runs (96 atoms): 1,279 to 1,428 s each on 16 vCPUs (Intel Xeon 6975P-C).", "r²SCAN+rVV10 single points in our DFT code, with a search for lower electronic states and Bader charges (96 atoms): 2,011 s on 8 vCPUs (AMD EPYC 9755).", "the phases, bands and saddle relaxed again in r²SCAN, in our DFT code, with steps from PET-MAD (96 atoms): 2,363 s on 8 vCPUs (AMD EPYC 9755).", "tighter r²SCAN relaxations of the phases in our DFT code (96 atoms): 284 s on 8 vCPUs (AMD EPYC 9755).", "r²SCAN single points in our DFT code, with a search for lower electronic states (96 atoms): 769 s on 8 vCPUs (AMD EPYC 9755).", "the phases, bands and saddle relaxed again in PBEsol, in our DFT code, with steps from PET-MAD (96 atoms): 1,570 s on 8 vCPUs (AMD EPYC 9755).", "tighter PBEsol relaxations of the phases in our DFT code (96 atoms): 279 s on 8 vCPUs (AMD EPYC 9755).", "PBEsol single points in our DFT code, with a search for lower electronic states (96 atoms): 189 s on 8 vCPUs (AMD EPYC 9755).", "the phases, bands and saddle relaxed again in LDA, in our DFT code, with steps from PET-MAD (96 atoms): 1,986 s on 8 vCPUs (AMD EPYC 9755).", "tighter LDA relaxations of the phases in our DFT code (96 atoms): 149 s on 8 vCPUs (AMD EPYC 9755).", "LDA single points in our DFT code, with a search for lower electronic states (96 atoms): 164 s on 8 vCPUs (AMD EPYC 9755).", "HSE06 single points in our DFT code, with a search for lower electronic states (96 atoms): 62 s on one H100.", "r²SCAN+rVV10 single points in our DFT code, with a search for lower electronic states and Berry phases (96 atoms): 3,176 s on 8 vCPUs (AMD EPYC 9755).", "r²SCAN single points in our DFT code, with a search for lower electronic states and Berry phases (96 atoms): 3,184 s on 8 vCPUs (AMD EPYC 9755).", "PBEsol single points in our DFT code, with a search for lower electronic states and Berry phases (96 atoms): 752 s on 8 vCPUs (AMD EPYC 9755).", "LDA single points in our DFT code, with a search for lower electronic states and Berry phases (96 atoms): 569 s on 8 vCPUs (AMD EPYC 9755)."]}